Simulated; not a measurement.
{"formula": "Y3Zr4", "space_group": "P6_3/m", "property": "plasma frequency and Fermi velocity", "method": {"name": "r²SCAN", "program": "The DFT code and BoltzTraP2 26.3.1", "known_error": "In our tests on 28 metals, its plasma frequencies missed the measured ones by 13% in the median and were mostly too high, most of all in the magnets Fe and FeSn, at 1.7 and 2.6 times the measured."}, "notes": ["BoltzTraP2 interpolated the bands from 3525 irreducible k-points. The sums over the Fermi surface are at 300 K, without spin–orbit coupling. The plasma frequency is Drude's, unscreened. All electrons are taken to have one mean free path λ, which isn't calculated. Correlations that make electrons heavier are left out."], "values": {"plasma_frequency_eV": 2.01, "rms_fermi_velocity_1e5_m_per_s": 1.65, "resistivity_times_mean_free_path_1e-16_ohm_m2": 22.5, "lowest_plasma_frequency_eV": 1.95, "highest_plasma_frequency_eV": 2.04, "resistivity_times_mean_free_path_along_best_axis_1e-16_ohm_m2": 22.1, "resistivity_times_mean_free_path_along_worst_axis_1e-16_ohm_m2": 23.3}, "structure": {"cell": {"a": 9.079, "c": 5.291}, "sites": [["Y", "6h", 0.0584, 0.2571, 0.25], ["Zr", "2c", "1/3", "2/3", 0.25], ["Zr", "6h", 0.499, 0.3921, 0.25]], "relaxed_in": "r²SCAN", "starting_structure": "a calculated one from the Open Quantum Materials Database"}, "ground_state": {"method": "r²SCAN", "program": "dft", "energy_above_hull_meV_per_atom": 95, "magnetic_order": "none"}, "notes_on_the_results": {"notes": ["The plasma frequency is 2.04 eV in the ab plane and 1.95 along c, with a root mean square of 2.01. On their own k-mesh, these sums have 1.53 states per eV and atom at the Fermi level.", "The resistivity times λ is 22.1 × 10⁻¹⁶ Ω m² in the ab plane and 23.3 along c, with a harmonic mean of 22.5."]}, "run_times": {"this_property": ["r²SCAN single point with band energies, 13 runs (14 atoms, 200 k-points): from 12 s (bands at 25 k-points) to 77 s (bands at 1,224 k-points) on 16 vCPUs (AMD EPYC), summing to 8.5 min.", "BoltzTraP2, band interpolation and Boltzmann transport, 5 runs (14 atoms): from 3 s (13 bands, 25 irreducible k-points) to 17 s (14 bands, 1,224 irreducible k-points) on 4 vCPUs (Intel Xeon), summing to 31 s.", "BoltzTraP2, band interpolation and Boltzmann transport (14 atoms, 14 bands, 3,525 irreducible k-points): 62 s on 32 vCPUs (AMD EPYC).", "Together these used 2.9 vCPU-hours."]}}